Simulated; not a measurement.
{"formula": "K4CaCl6", "space_group": "R-3c", "property": "spin–orbit splittings at the band edges", "method": {"name": "r²SCAN with spin–orbit coupling", "program": "dft", "known_error": "In our tests on 11 semiconductors with no atom heavier than tellurium, r²SCAN's split-off energies were typically 5% under the measured ones (in Carrier and Wei, arXiv:cond-mat/0403409), while its gaps are usually too narrow, and its spin splittings have had only one test against measurement (Sakano et al., arXiv:1205.3005)."}, "notes": ["The bands, and so the gap, were made self-consistent with spin–orbit coupling, with no atom moved.", "The crystal has an inversion, which with time reversal keeps every level twofold, so no band's spins are split.", "The remaining notes are on the crystal's structure and ground state.", "The gap of a halide in r²SCAN+rVV10 is typically 25 to 35% too narrow, by our tests."], "structure": {"cell": {"a": 12.108, "c": 14.942}, "sites": [["K", "6a", 0, 0, 0.25], ["K", "18e", 0.375, 0, 0.25], ["Ca", "6b", 0, 0, 0], ["Cl", "36f", 0.0312, 0.1951, 0.3947]], "relaxed_in": "r²SCAN+rVV10", "starting_structure": "a calculated one from the Alexandria database"}, "values": {"r²SCAN_gap_without_the_coupling_eV": 5.95, "r²SCAN_gap_with_the_coupling_eV": 5.94, "valence_top_at": "Γ", "conduction_bottom_at": "Γ", "valence_spin_splitting_meV": 0, "valence_spin_splitting_coefficient_α_eV_Å": 0, "conduction_spin_splitting_meV": 0, "conduction_spin_splitting_coefficient_α_eV_Å": 0}, "ground_state": {"method": "r²SCAN+rVV10", "program": "dft", "energy_above_hull_meV_per_atom": 7, "magnetic_order": "none"}, "notes_on_the_results": {"notes": ["Without the coupling, neither edge is a threefold level that lies clear of the other bands, so no split-off energy is given."]}, "run_times": {"this_property": ["r²SCAN single point, 2 runs (22 atoms): 19 s (3×3×3 k-mesh) and 35 s (54 k-points) on 4 vCPUs (Intel Xeon).", "r²SCAN single point with band energies, 3 runs (22 atoms, 3×3×3 k-mesh): from 6 s (bands at 28 k-points) to 9 s (bands at 22 k-points) on 16 vCPUs, summing to 21 s.", "r²SCAN+SOC single point with band energies (22 atoms, 3×3×3 k-mesh, with a search for the band edges over many further k-points): 29 s on 16 vCPUs (Intel Xeon).", "Together these used 17 vCPU-minutes."]}}